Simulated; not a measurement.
{"formula": "Ni4Rh4Ga", "space_group": "I4/mmm", "property": "magnetic moments under pressure", "method": {"name": "r²SCAN, from cells of slightly less and more volume with the shape and atoms relaxed, at 0 K", "program": "dft", "known_error": "In our tests of r²SCAN on three strongly magnetic metals, the net moment's fall with pressure was within 12% of the measured one in two of them, but three times too small in YFe₂, and in 29 crystals whose d ln m/d ln V was 1 or more, another meta-GGA found no magnetic order in half, and typically differed by a factor of two in the rest."}, "notes": ["The remaining notes are on the crystal's structure and ground state.", "r²SCAN can give a metal moments that are too large, or that the real one lacks, and can choose the wrong order."], "caution": "The crystal's structure or ground state is in some doubt; see the notes after the results.", "structure": {"cell": {"a": 7.736, "c": 3.732}, "sites": [["Ni", "8h", 0.332, 0.332, 0], ["Rh", "8i", 0.3271, 0, 0], ["Ga", "2a", 0, 0, 0]], "relaxed_in": "r²SCAN", "starting_structure": "a calculated one from the Alexandria database"}, "values": {"log_moment_slope_with_log_volume": 6.22, "hydrostatic_bulk_modulus_GPa": 208}, "ground_state": {"method": "r²SCAN", "program": "dft", "energy_above_hull_meV_per_atom": 87, "magnetic_order": "ferromagnetic", "kind_of_order_is_decided_in_this_method": false}, "notes_on_the_results": {"notes": ["With 2% less and more volume (steps of 0.02 in ln V), and the shape and atoms relaxed, in the same magnetic order, the pressure changes by +4.40 and −3.91 GPa, which is a bulk modulus of 208 GPa. Each 1% of volume changes a by 0.32% and c by 0.36%.", "The integral of the spin density's size, which is 0.56 μB per atom, changes by −12.42% when squeezed and by +12.47% when stretched, so d ln m/d ln V is 6.22. The net moment changes by −0.539 and +0.544 μB per formula unit.", "The remaining notes are on the crystal's structure and ground state.", "The magnetic order is undecided, since the lowest states are too close to rank with confidence."]}, "run_times": {"this_property": ["r²SCAN relaxation in a fixed cell, 5 runs (9 atoms, 1,029 k-points, spin-polarised): from 32 s to 43 s (both of those: 4 steps) on 16 vCPUs (Intel Xeon), summing to 3.0 min."]}}